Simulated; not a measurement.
{"formula": "Ca(OH)2", "space_group": "P-3m1", "property": "the electronic and static permittivities, Born charges and optical vibrations at Γ", "method": {"name": "the dielectric response, starting from the crystal as relaxed in r²SCANh", "program": "our DFT code", "run_in": "r²SCANh", "as_run": ["Our DFT code calculated the response to a field and the vibrations at Γ by perturbation theory in r²SCANh, for the relaxed crystal."], "by_quantity": ["birefringence: r²SCANh, of the electrons alone, at long wavelengths; in size", "refractive index: r²SCANh, of the electrons alone, at long wavelengths"], "in_general": "Perturbation theory gives the electronic permittivity and, except in most magnets, the Born charges. Where it can't take the ground state's functional, another stands in. Harmonic vibrations give the ions' part. Against measurements, r²SCAN's electronic permittivity was typically 5% off (HSE06's 2%), at worst 31% high or 66% low, and the top frequency 3%. Across 120 crystals, r²SCAN's static permittivity was typically 4% off below 20, and 21% above. Our DFT code gives the electrons' response and force constants. A repeat uses VASP. Our own scripts take slopes where runs give only forces or Berry phases, impose symmetry and sum rules, find the modes, and apply Gonze and Lee's formulas."}, "notes": ["Our DFT code calculated the response to a field and the vibrations at Γ by perturbation theory in r²SCANh, for the relaxed crystal."], "values": {"electronic_permittivity": 2.48, "static_permittivity": 8.2, "refractive_index": 1.573, "birefringence": 0.043, "lowest_optical_vibration_at_Γ_in_cm⁻¹": 256, "highest_vibration_at_Γ_without_the_longitudinal_shift_in_cm⁻¹": 3855, "highest_vibration_at_Γ_with_the_longitudinal_shift_in_cm⁻¹": 3866}, "structure": {"cell": {"a": 3.579, "c": 4.846}, "sites": [["Ca", "1a", 0, 0, 0], ["O", "2d", "1/3", "2/3", 0.2357], ["H", "2d", "1/3", "2/3", 0.4336]], "relaxed_in": "r²SCANh", "starting_structure": "a measured one from the Crystallography Open Database"}, "notes_on_the_results": {"notes": ["Electronic permittivity ε∞, with the ions held: 2.52 in the plane of a and b and 2.39 along c, with a mean of 2.48. Well below the gap and above the vibrations, the mean gives a refractive index of 1.573, and the birefringence is 0.043, with the lower index for a field along c.", "Born charges in e, as means over directions: Ca +2.25, O −1.48, H +0.35.", "Static permittivity, with the ions free and the cell held: 10.2 in the plane of a and b and 4.07 along c, with a mean of 8.18. Of the 5.70 that the ions add to the mean, 4.26 comes from the vibration at 287 cm⁻¹ (kinetic energy 57% O and 40% Ca), 0.88 from that at 357 cm⁻¹ (94% H) and 0.56 from that at 354 cm⁻¹ (51% O and 46% Ca). The polar vibrations' mean frequency, weighted by what each adds and taken over inverse squares, is 301 cm⁻¹.", "Optical vibrations at Γ, without the longitudinal shift, in cm⁻¹: 256 (×2), 287* (×2), 354*, 357* (×2), 372, 707 (×2), 3836, 3855*. Those marked * are infrared-active. The lowest one's kinetic energy is 99% O, and the highest one's 94% H. With the field that a long polar wave brings, the highest frequency in any direction is 3866 cm⁻¹."]}, "run_times": {"this_calculation": ["Our DFT code, r²SCANh DFPT Γ-point phonons with their ground state (5 atoms, 240 k-points): 79 s on 16 vCPUs (Intel Xeon).", "Our DFT code, r²SCANh single point (5 atoms, 48 k-points): 3 s on 16 vCPUs (AMD EPYC).", "Our DFT code, r²SCANh DFPT permittivity and Born charges with their ground state (5 atoms, 48 k-points): 25 s on 16 vCPUs (AMD EPYC).", "Together these used 29 vCPU-minutes."]}}